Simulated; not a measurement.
{"formula": "RbLiCaBr4", "space_group": "P2_1/m", "property": "refractive index and optical absorption", "method": {"name": "r²SCAN+rVV10 by independent particles, moved to HSE06's gap, without excitons, local fields, phonons or spin–orbit coupling", "program": "dft", "known_error": "In our tests on 54 crystals with direct gaps over 1.2 eV, it missed the refractive index measured below the gap by 3% on average, while Abbe numbers were about a quarter too high, and absorption near the edge was often only half the measured."}, "notes": ["The onsets rest on HSE06's gap, which is too narrow in such halides, and leave out excitons, which lower a real edge and so take back part of that error. In our tests on five, that gap lay from 1.5 eV under the measured edge of absorption to 0.3 above it.", "The remaining notes are on the crystal's structure and ground state.", "The gap of a halide in r²SCAN+rVV10 is typically 25 to 35% too narrow, by our tests."], "caution": "Some of these results are doubtful; see the notes after them.", "values": {"refractive_index_at_long_wavelengths": 1.74, "electronic_permittivity": 3.02, "refractive_index_at_589_nm": 1.77, "refractive_index_at_589_nm_by_polarisation": {"along b": 1.76, "at 30° from a": 1.77, "at 10° from c": 1.78}, "birefringence_at_long_wavelengths": 0.023, "birefringence_at_589_nm": 0.023, "abbe_number": 35, "onset_of_direct_absorption_at_1_per_μm_eV": 5.51, "onset_above_band_gap_eV": 0.14, "onset_of_direct_absorption_at_10_per_μm_eV": 6.3, "direct_absorption_at_589_nm_per_μm": 0, "efficiency_of_an_ideal_solar_cell_0.5_μm_thick_by_direct_absorption_percent": 0.0}, "structure": {"cell": {"a": 6.848, "b": 7.204, "c": 9.165, "beta": 109.73}, "sites": [["Rb", "2e", 0.2628, 0.25, 0.4459], ["Li", "2e", 0.7281, 0.25, 0.822], ["Ca", "2e", 0.2774, 0.25, 0.9462], ["Br", "2e", 0.9266, 0.25, 0.6476], ["Br", "2e", 0.9621, 0.25, 0.0855], ["Br", "4f", 0.4774, 0.5062, 0.7885]], "relaxed_in": "r²SCAN+rVV10", "starting_structure": "a calculated one from the Alexandria database"}, "ground_state": {"method": "r²SCAN+rVV10", "program": "dft", "energy_above_hull_meV_per_atom": 51, "magnetic_order": "none"}, "notes_on_the_results": {"notes": ["Every transition is moved up by 0.57 eV, which makes the least direct gap 5.37 eV, as in HSE06. That is also its band gap.", "The transition across r²SCAN+rVV10's least direct gap, at Γ, is allowed: its Kane energy 2|p|²/m is 1.99 eV, as a mean over polarisations.", "Some polarisation reaches 1 per μm at 5.39 eV, and at 5.91 eV all of them do, a spread of 0.52 eV. The first polarisation lies along b and the last along c, 90° apart.", "Up to 12 eV, the mean ε₂, smoothed by 0.1 eV, has peaks of 4.3 at 7.0 eV and 4.6 at 8.6 eV.", "Spin–orbit coupling, which is left out, narrows the band gap by 0.08 eV, and may move the onsets by as much."]}, "run_times": {"this_property": ["HSE06 single point with band energies (14 atoms, 18 k-points, bands at 4 k-points): 19 s on 16 vCPUs (Intel Xeon).", "r²SCAN+rVV10 single point with independent-particle optics (14 atoms, 48 k-points, 24-point k-mesh for the optics, 135 bands, k·p interpolation between the k-points): 87 s on 4 vCPUs (Intel Xeon).", "r²SCAN+rVV10 single point with independent-particle optics (14 atoms, 48 k-points, 1 k-point for the optics, 51 empty bands): 46 s on 4 vCPUs (Intel Xeon).", "Together these used 14 vCPU-minutes."]}}